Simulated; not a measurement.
{"formula": "TaMnRuRh", "space_group": "F-43m", "property": "surface energy and work function", "of": {"face": "(1 1 0)", "termination": "TaMnRuRh, with TaMnRuRh at 2.19 Å beneath it as cut"}, "method": {"name": "r²SCAN on a slab", "program": "dft", "known_error": "In our r²SCAN tests on four faces of Fe and Ni, work functions were 0.25 to 1.0 eV too low, and Fe's mean surface energy matched measurement; other magnets' are untested."}, "notes": ["The slab was started in the crystal's magnetic order, and no other was tried at the face.", "The surface stress is rough: in our test on one face of a metal, it went from 0.8 to 1.9 N/m with the mesh and the thickness.", "The moments are sizes, for each element's outermost atoms, however deep those lie. Each is within a sphere whose radius is about 0.4 of its atom's shortest bond, so a change in that bond at the face changes the value by that alone.", "The cut breaks 14.7 Ru–Rh (3.10 Å), 14.7 Ta–Mn (3.10 Å), 7.4 Mn–Rh (2.68 Å), 7.4 Mn–Ru (2.68 Å), 7.4 Ta–Rh (2.68 Å) and 7.4 Ta–Ru (2.68 Å) bonds per nm², for the two new faces together.", "The slab is bare and stoichiometric. A learned potential (PET-OMat) chose its cut and starting positions, from which r²SCAN relaxed it. A reconstruction may have been missed, and no other thickness was tried.", "The values leave out spin–orbit coupling.", "The remaining notes are on the crystal's structure and ground state.", "r²SCAN can give a metal moments that are too large, or that the real one lacks, and can choose the wrong order."], "values": {"surface_energy_J_per_m2": 2.51, "work_function_eV": 4.65, "tensile_surface_stress_averaged_over_directions_N_per_m": 3.0, "outer_atoms_move_out_from_slab_middle_A": {"Ta": -0.12, "Mn": 0.21, "Ru": -0.12, "Rh": -0.12}, "moment_within_spheres_of_topmost_atoms_μB": {"Mn": 4.17, "Ru": 0.18, "Rh": 0.24}, "their_moment_within_spheres_in_the_crystal_μB": {"Mn": 3.97, "Ru": 0.47, "Rh": 0.46}}, "structure": {"cell": {"a": 6.198}, "sites": [["Ta", "4a", 0, 0, 0], ["Mn", "4b", 0.5, 0.5, 0.5], ["Ru", "4c", 0.25, 0.25, 0.25], ["Rh", "4d", 0.75, 0.75, 0.75]], "relaxed_in": "r²SCAN", "starting_structure": "a calculated one from the Alexandria database", "slab": {"atoms": 20, "thickness_A": 11.0, "surface_cell": {"a": 4.38, "b": 6.2, "gamma": 90.0}}}, "ground_state": {"method": "r²SCAN", "program": "dft", "energy_above_hull_meV_per_atom": 0, "magnetic_order": "ferromagnetic"}, "run_times": {"this_property": ["The learned potential PET-OMat, first guess at the structure, which DFT may not use (4 atoms): 7 s on 4 vCPUs (AMD EPYC).", "The learned potential PET-OMat, screening and relaxations of candidate slabs, 3 runs (at most 96 atoms): from 29 s (1 face) to 57 s (8 faces) on 16 vCPUs (AMD EPYC), summing to 1.9 min.", "r²SCAN relaxation in a fixed cell, 5 runs (spin-polarised, cell with vacuum, 5 steps): from 15 s (12 atoms, 81 k-points) to 1.8 min (32 atoms, 36 k-points) on 16 vCPUs, summing to 4.3 min.", "r²SCAN single point, 7 runs (spin-polarised): from 30 s (8 atoms, 1,701 k-points) to 4.2 min (32 atoms, 81 k-points, cell with vacuum) on 16 vCPUs, summing to 12 min.", "r²SCAN single point, 3 runs (4 atoms, spin-polarised): from 56 s (3,211 k-points) to 4.3 min (3,510 k-points) on 4 vCPUs, summing to 7.6 min.", "Together these used 5.4 vCPU-hours.", "These runs were for 5 cuts of its faces together."]}}